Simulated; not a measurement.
{"formula": "FePt5Ga2", "space_group": "Cmmm", "property": "magnetic moments under pressure", "method": {"name": "r²SCAN, from cells of slightly less and more volume with the shape and atoms relaxed, at 0 K", "program": "dft", "known_error": "In our tests of r²SCAN on three strongly magnetic metals, the net moment's fall with pressure was within 12% of the measured one in two of them, but three times too small in YFe₂, and in 29 crystals whose d ln m/d ln V was 1 or more, another meta-GGA found no magnetic order in half, and typically differed by a factor of two in the rest."}, "notes": ["The values leave out spin–orbit coupling.", "The remaining notes are on the crystal's structure and ground state.", "r²SCAN puts the magnetic metals Cr, Fe and Co too low in energy beside many of their compounds, so one that has been made can seem unstable, most of all where that element is among its competing phases.", "r²SCAN can give a metal moments that are too large, or that the real one lacks, and can choose the wrong order."], "structure": {"cell": {"a": 7.575, "b": 7.924, "c": 3.914}, "sites": [["Fe", "2a", 0, 0, 0], ["Pt", "2b", 0.5, 0, 0], ["Pt", "4e", 0.25, 0.25, 0], ["Pt", "4h", 0.2222, 0, 0.5], ["Ga", "4j", 0, 0.2704, 0.5]], "relaxed_in": "r²SCAN", "starting_structure": "a calculated one, made by putting other elements into a structure from the Materials Project or the Crystallography Open Database and relaxing it with the learned potential PET-OMat"}, "values": {"log_moment_slope_with_log_volume": 0.37, "hydrostatic_bulk_modulus_GPa": 220}, "ground_state": {"method": "r²SCAN", "program": "dft", "energy_above_hull_meV_per_atom": 17, "magnetic_order": "antiferromagnetic"}, "notes_on_the_results": {"notes": ["With 2% less and more volume (steps of 0.02 in ln V), and the shape and atoms relaxed, in the same magnetic order, the pressure changes by +4.63 and −4.17 GPa, which is a bulk modulus of 220 GPa. Each 1% of volume changes a by 0.34%, b by 0.32% and c by 0.34%.", "The integral of the spin density's size, which is 0.52 μB per atom, changes by −0.76% when squeezed and by +0.72% when stretched, so d ln m/d ln V is 0.37."]}, "run_times": {"this_property": ["r²SCAN relaxation in a fixed cell, 7 runs (16 atoms, 378 k-points, spin-polarised): from 84 s (3 steps) to 2.8 min (2 steps) on 16 vCPUs, summing to 14 min."]}}